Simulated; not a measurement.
{"formula": "Tl3CdFe2F9", "space_group": "C2", "property": "band gap", "method": {"name": "HSE06, without phonons or spin–orbit coupling, but for the values that name the coupling", "program": "dft", "known_error": "In our tests on 44 magnetic insulators of 3d metals, HSE06 missed the measured gap, mostly an edge of absorption, by 0.7 eV on average, and was usually too wide."}, "notes": ["Excitations within a partly filled d shell can absorb light far below this gap.", "That is with the moments along c, and is only an estimate, since a magnet's band edges may be other states in the two methods.", "Coordinates of k are in the reciprocal axes of the conventional cell.", "The remaining notes are on the crystal's structure and ground state.", "r²SCAN+U can choose the wrong magnetic order, or give one to a crystal that really has none.", "With a U, an order of the d orbitals can distort a crystal far more than it really does."], "structure": {"cell": {"a": 10.475, "b": 5.989, "c": 7.371, "beta": 90.74}, "sites": [["Tl", "2a", 0, 0, 0], ["Tl", "4c", 0.1656, 0.49, 0.3312], ["Cd", "2b", 0, 0.989, 0.5], ["Fe", "4c", 0.1674, 0.4948, 0.8418], ["F", "2a", 0, 0.5013, 0], ["F", "4c", 0.087, 0.2453, 0.6775], ["F", "4c", 0.0893, 0.7273, 0.6773], ["F", "4c", 0.1697, 0.9896, 0.3235], ["F", "4c", 0.2482, 0.2603, 0.0016]], "relaxed_in": "r²SCAN+U (U = 2.5 eV on Fe)", "starting_structure": "a calculated one from the Alexandria database"}, "values": {"band_gap_eV": 2.54, "gap_type": "indirect, but nearly direct", "valence_top_at": "zone-boundary point k = (1, 0, 0)", "conduction_bottom_at": "zone-boundary point k = (0.5, 0.5, −0.5)", "least_direct_gap_eV": 2.56, "least_direct_gap_at": "zone-boundary point k = (0.5, 0.5, −0.5)", "band_gap_with_spin_orbit_eV": 2.39, "sizes_of_the_largest_moments_within_atomic_spheres_μB": {"Fe": 3.46}}, "ground_state": {"method": "r²SCAN+U", "program": "dft", "energy_above_hull_meV_per_atom": 0, "band_gap_eV": 2.03, "band_gap_with_spin_orbit_eV": 1.88, "magnetic_order": "antiferromagnetic"}, "notes_on_the_results": {"notes": ["The gap with spin–orbit coupling is HSE06's, less the 0.15 eV that the coupling takes from the gap in r²SCAN+U on this structure.", "The remaining notes are on the crystal's structure and ground state.", "The crystal's relaxation began in space group P-3m1 with 15 atoms in the primitive cell, and didn't keep that symmetry."]}, "run_times": {"this_property": ["HSE06 single point with band energies (15 atoms, 36 k-points, bands at 3 k-points, spin-polarised): 92 s on 16 vCPUs (Intel Xeon)."]}}